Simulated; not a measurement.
{"formula": "TiMnNiGa", "space_group": "F-43m", "property": "magnetic moments under pressure", "method": {"name": "r²SCAN, from cells of slightly less and more volume with the shape and atoms relaxed, at 0 K", "program": "dft", "known_error": "In our tests of r²SCAN on three strongly magnetic metals, the net moment's fall with pressure was within 12% of the measured one in two of them, but three times too small in YFe₂, and in 29 crystals whose d ln m/d ln V was 1 or more, another meta-GGA found no magnetic order in half, and typically differed by a factor of two in the rest."}, "notes": ["The remaining notes are on the crystal's structure and ground state.", "r²SCAN can give a metal moments that are too large, or that the real one lacks, and can choose the wrong order."], "caution": "Some of these results are doubtful; see the notes after them.", "values": {"log_moment_slope_with_log_volume": null, "hydrostatic_bulk_modulus_GPa": null}, "structure": {"cell": {"a": 5.968}, "sites": [["Ti", "4a", 0, 0, 0], ["Mn", "4c", 0.25, 0.25, 0.25], ["Ni", "4d", 0.75, 0.75, 0.75], ["Ga", "4b", 0.5, 0.5, 0.5]], "relaxed_in": "r²SCAN", "starting_structure": "a calculated one from the Open Quantum Materials Database"}, "ground_state": {"method": "r²SCAN", "program": "dft", "energy_above_hull_meV_per_atom": 131, "magnetic_order": "antiferromagnetic"}, "notes_on_the_results": {"notes": ["Under pressure the cell's shape doesn't follow smoothly, so the numbers that follow may be far off, and don't count as results. With 2% less and more volume (steps of 0.02 in ln V), and the shape and atoms relaxed, in the same magnetic order, the pressure changes by +2.73 and −2.52 GPa, which is a bulk modulus of 131 GPa. The integral of the spin density's size, which is 0.95 μB per atom, changes by −2.63% when squeezed and by +2.44% when stretched, so d ln m/d ln V is 1.27.", "Its elastic constants didn't settle whether the structure is mechanically stable, and these results are for it with its symmetry kept.", "The remaining notes are on the crystal's structure and ground state.", "In its magnetic order, a distortion strains the crystal by up to 1.7%, which is averaged out in the structure that is given."]}, "run_times": {"this_property": ["r²SCAN relaxation in a fixed cell, 7 runs (8 atoms, 768 k-points, spin-polarised, 1 step): 15 to 48 s each on 16 vCPUs (Intel Xeon), summing to 3.4 min."]}}